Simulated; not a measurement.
{"formula": "TlBr", "space_group": "Pm-3m", "property": "a first look at the phonon spectrum and its stability", "method": {"name": "harmonic phonons in a learned potential, starting from the crystal as relaxed in r²SCAN+rVV10", "program": "the learned potential PET-OMat", "settings": {"potential": "PET-OMat"}, "run_in": "PET-OMat", "by_quantity": ["highest phonon at Γ without LO–TO splitting: PET-OMat, harmonic, on a structure that the potential relaxed and DFT didn't; too near zero to be told from an imaginary frequency"], "in_general": "The potential, and not DFT, relaxes the crystal. Force constants come from moving each atom in a supercell. A potential has no electric fields or spins, so the LO–TO splitting is missing. In PET-MAD, 14 of 217 non-magnetic crystals known at room temperature have imaginary modes, and nine in ten of the stable ones' entropies lie within 8% of measured ones (CRC Handbook; Robie and Hemingway, 1995). The potential gives the forces, and no DFT is run. Our own scripts relax the crystal, and find the force constants and frequencies at the calculated wavevectors. phonopy interpolates, and the scripts sum over its modes."}, "notes": ["Dispersion: every mode's frequency in cm⁻¹ along three lines from Γ, in the reciprocal axes of the conventional cell, up to the wave that doubles the primitive cell. A point with * is interpolated."], "caution": "Some of these results are doubtful; see the notes after them.", "structure": {"cell": {"a": 3.946}, "sites": [["Tl", "1a", 0, 0, 0], ["Br", "1b", 0.5, 0.5, 0.5]], "relaxed_in": "r²SCAN+rVV10", "starting_structure": "a measured one from the Crystallography Open Database"}, "values": {"has_no_imaginary_phonon_by_a_learned_potential": false, "lowest_optical_phonon_at_Γ_(negative_if_imaginary)_by_a_learned_potential_in_cm⁻¹": 15, "highest_phonon_at_Γ_without_the_LO_shift_by_a_learned_potential_in_cm⁻¹": 15, "lowest_phonon_among_the_waves_that_double_the_cell_(negative_if_imaginary)_by_a_learned_potential_in_cm⁻¹": -12, "most_imaginary_phonon_(negative_or_0_if_there_is_none)_by_a_learned_potential_in_cm⁻¹": -12, "top_of_the_phonon_spectrum_by_a_learned_potential_in_cm⁻¹": 103, "mean_phonon_frequency_by_a_learned_potential_in_cm⁻¹": null, "ratio_of_the_lowest_phonon_gap's_upper_edge_to_its_lower_(1_if_there_is_no_gap)_by_a_learned_potential": null, "zero-point_energy_by_a_learned_potential_in_meV_per_atom": null, "vibrational_entropy_at_298_K_by_a_learned_potential_in_J/(K·mol_of_atoms)": null, "harmonic_heat_capacity_at_298_K_by_a_learned_potential_in_J/(K·mol_of_atoms)": null}, "notes_on_the_results": {"notes": ["Harmonic phonons in the learned potential PET-OMat, which learned PBE, from moving each atom in a supercell at least 22 Å across. The potential itself relaxed the crystal, to 33.25 Å³ per atom (8% more than in r²SCAN+rVV10), and every value here is for that structure, which DFT didn't relax. The potential has no electric fields, so a polar insulator's LO–TO splitting is missing, and the top of its spectrum may be too low.", "Structure as PET-OMat, and not DFT, relaxed it: {\"group\": \"Pm-3m\", \"cell\": {\"a\": 4.051}, \"sites\": [[\"Tl\", \"1a\", 0, 0, 0], [\"Br\", \"1b\", 0.5, 0.5, 0.5]]} Neighbours: Tl has 8 Br at 3.51 Å [TlBr₈ cube]. Br has 8 Tl at 3.51 Å.", "Stability: there are imaginary modes at 3 of the 14 wavevectors that were calculated. The lowest mode is 12i cm⁻¹ at M. It has 100% of its kinetic energy on Tl. Tl moves furthest. So in this potential the crystal would distort at 0 K. A potential can invent such a mode, and only DFT can settle it.", "At Γ the optical modes are at 15 (×3) cm⁻¹. The whole spectrum's top is 103 cm⁻¹.", "On the zone's boundary, where a wave doubles the cell, the lowest mode at each point is 12i cm⁻¹ at M, 5 cm⁻¹ at X and 35 cm⁻¹ at R.", "The following don't count as values, since they need every mode to be real. With every imaginary mode, which is 2.6% of all, taken as a real one of the same size, the sums over the zone give a mean frequency of 42 cm⁻¹, a zero-point energy of 7.9 meV per atom, and at 298 K an entropy of 69.8 and a heat capacity of 24.8 J/(K·mol of atoms).", "Along (ζ, 0, 0), ζ = 0: 0 (×3), 15 (×3); ζ = 1/8*: 7 (×2), 22, 25 (×2), 67; ζ = 1/4: 6 (×2), 31 (×2), 41, 100; ζ = 1/3*: 5i (×2), 35 (×2), 51, 103; ζ = 3/8*: 5i (×2), 37 (×2), 55, 102; ζ = 1/2: 5 (×2), 42 (×2), 60, 98.", "Along (ζ, ζ, 0), ζ = 0: as above; ζ = 1/8*: 8, 15, 27, 29, 30, 84; ζ = 1/4: 2i, 25, 32, 43, 44, 86; ζ = 3/8*: 11i, 28, 32, 41, 54, 70; ζ = 1/2: 12i, 22, 35 (×2), 57 (×2).", "Along (ζ, ζ, ζ), ζ = 0: as above; ζ = 1/8: 15 (×2), 29, 32 (×2), 92; ζ = 1/4: 25 (×2), 37, 56 (×2), 73; ζ = 3/8: 32 (×2), 34, 67, 73 (×2); ζ = 1/2: 35 (×3), 79 (×3)."], "on_the_method": {"caveats": ["Stability: there are imaginary modes at 3 of the 14 wavevectors that were calculated.", "The following don't count as values, since they need every mode to be real. With every imaginary mode, which is 2.6% of all, taken as a real one of the same size, the sums over the zone give a mean frequency of 42 cm⁻¹, a zero-point energy of 7.9 meV per atom, and at 298 K an entropy of 69.8 and a heat capacity of 24.8 J/(K·mol of atoms)."]}}, "run_times": {"this_calculation": ["The learned potential PET-OMat, relaxation, and finite-displacement phonons in a supercell (256 atoms, 12 displacements): 18 s on 4 vCPUs (AMD EPYC).", "phonopy, phonon spectrum and thermal properties from given force constants (2 atoms): 2 s on 4 vCPUs (AMD EPYC).", "phonopy, phonon dispersion from given force constants (2 atoms): 2 s on 4 vCPUs (AMD EPYC).", "Together these used 88 vCPU-seconds."]}}